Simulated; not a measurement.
{"formula": "UReB4", "space_group": "Cmmm", "property": "relaxed structure and formation energy", "method": {"name": "r²SCAN", "program": "dft", "known_error": "On compounds of Pa to Cm in our tests, with or without rVV10, it missed over 50 measured formation enthalpies by 0.07 to 0.08 eV per atom and 147 volumes by 2.2% on average."}, "notes": ["A learned potential took the relaxation's first steps, and DFT finished it. No distortion of lower symmetry was looked for, except any that an order of spins or orbitals brings, so the crystal may be unstable against one.", "The values with spin–orbit coupling rest on a further run, with no atom moved and the spins started along c. All the others leave it out. With Pa to Cm we haven't tested the coupling's effect on the formation energy, which can differ much between functionals.", "The hull is built from a list of measured and predicted phases of these elements, in the same method. Most of those were relaxed by a learned potential and then loosely by DFT, which in a few left the potential's cell as it was.", "In our tests the cohesive energies of 22 transition metals missed by 0.4 eV per atom on average, and a compound carries its elements' errors in proportion.", "In our tests the cohesive energies of Th to Cm missed by up to 1 eV per atom.", "The states at the Fermi level are averaged over about 0.1 eV.", "A label such as B1 counts that element's sites, in the structure's order.", "A partly filled 5f shell has several states in r²SCAN, and a calculation can end in one that is up to 0.1 eV per atom above the lowest, with another gap and another ranking of the magnetic orders. In our tests, r²SCAN's volumes for metals with moments on uranium ran from 4% too small to 7% too large.", "The moments on uranium are the spins alone, without the orbital moment, which opposes the spin and is usually as large or larger. The real moments on uranium, and their order, may be quite different, and in many such metals they vanish.", "Uranium has no stable isotope, so this crystal is radioactive.", "DFT can miss strong correlation in the 5f bands of uranium, so the real states at the Fermi level may be quite different.", "r²SCAN can give a metal moments that are too large, or that the real one lacks, and can choose the wrong order."], "structure": {"cell": {"a": 7.322, "b": 9.367, "c": 3.607}, "sites": [["U", "4i", 0, 0.2004, 0], ["Re", "4g", 0.314, 0, 0], ["B", "4h", 0.1212, 0, 0.5], ["B", "4j", 0, 0.4071, 0.5], ["B", "8q", 0.2239, 0.3417, 0.5]], "relaxed_in": "r²SCAN", "before_relaxation": {"source": "a calculated one from the Materials Project", "space_group": "Cmmm", "cell": {"a": 7.319, "b": 9.378, "c": 3.616}, "sites": [["U", "4i", 0, 0.1995, 0], ["Re", "4g", 0.313, 0, 0], ["B", "4h", 0.121, 0, 0.5], ["B", "4j", 0, 0.4074, 0.5], ["B", "8q", 0.2235, 0.3415, 0.5]]}}, "values": {"formation_energy_eV_per_atom": -0.578, "energy_above_hull_meV_per_atom": 0, "cohesive_energy_eV_per_atom": 6.87, "band_gap_eV": 0.0, "states_at_fermi_level_per_eV_per_atom": 0.33, "unenhanced_sommerfeld_coefficient_mJ_per_K2_per_mol_of_atoms": 0.79, "density_g_per_cm3": 12.55, "volume_Å3_per_atom": 10.31, "magnetic_order": "antiferromagnetic", "kind_of_order_is_decided_in_this_method": true, "net_moment_μB_per_formula_unit": 0.0, "formation_energy_with_spin_orbit_eV_per_atom": -0.595, "band_gap_with_spin_orbit_eV": 0.0, "states_at_fermi_level_with_spin_orbit_per_eV_per_atom": 0.45, "dimensions_of_bonding": 3, "is_polar": false, "nearest_neighbours_Å": {"B–B": 1.74, "Re–B": 2.29, "U–B": 2.65}, "neighbours": {"U": "14 B at 2.65 to 2.77 Å, 4 Re (2 at 2.97 and 2 at 3.12 Å) and 5 U (2 at 3.61, 1 at 3.75 and 2 at 3.78 Å)", "Re": "10 B (2 at 2.29, 4 at 2.35 and 4 at 2.42 Å), 1 Re at 2.72 Å and 4 U (2 at 2.97 and 2 at 3.12 Å)", "B1": "3 B (1 at 1.78 and 2 at 1.87 Å), 2 Re at 2.29 Å and 4 U at 2.75 Å", "B2": "3 B (1 at 1.74 and 2 at 1.75 Å), 4 Re at 2.42 Å and 2 U at 2.65 Å", "B3": "3 B (1 at 1.75, 1 at 1.76 and 1 at 1.87 Å), 2 Re at 2.35 Å and 4 U (2 at 2.74 and 2 at 2.77 Å)"}, "lowest_mixture_of_other_formulas": [{"formula": "U2ReB6", "space_group": "Pbam", "share_of_atoms": 0.75, "formation_energy_eV_per_atom": -0.602, "structure_is_from": "the Materials Project"}, {"formula": "ReB2", "space_group": "P6_3/mmc", "share_of_atoms": 0.25, "formation_energy_eV_per_atom": -0.459, "structure_is_from": "the Materials Project"}], "energy_above_that_mixture_meV_per_atom": -12}, "notes_on_the_results": {"notes": ["The formation energy is relative to α-U, hcp Re and α-rhombohedral B.", "Another structure of this formula, one from the Materials Project in space group Pbam, lies 1 meV per atom above the crystal, which counts as a tie, and has nearly the same volume.", "The relaxed crystal is itself among the listed phases, one from the Materials Project, and the Materials Project or the COD lists a sample in its space group."]}, "run_times": {"relaxation_and_ground_state": ["r²SCAN single point, 2 runs (12 atoms): 18 s (384 k-points, light settings) and 20 s (80 k-points, spin-polarised) on 4 vCPUs (AMD EPYC).", "r²SCAN single point, 18 runs (spin-polarised): from 19 s (12 atoms, 384 k-points, light settings) to 1.7 min (24 atoms, 384 k-points) on 16 vCPUs (AMD EPYC), summing to 10 min.", "r²SCAN relaxation, 3 runs (spin-polarised): from 73 s (12 atoms, 300 k-points, 7 steps) to 99 s (24 atoms, 144 k-points, 7 steps) on 16 vCPUs (AMD EPYC), summing to 4.3 min.", "r²SCAN single point with band energies (24 atoms, 384 k-points, bands at 172 k-points, spin-polarised): 65 s on 16 vCPUs (AMD EPYC).", "r²SCAN single point with density of states (24 atoms, 84 k-points, 672-point k-mesh for the density of states, spin-polarised): 28 s on 16 vCPUs (AMD EPYC).", "r²SCAN+SOC single point with density of states (24 atoms, 84 k-points, 672-point k-mesh for the density of states): 7.1 min on 16 vCPUs (AMD EPYC).", "Together these used 6.2 vCPU-hours."]}}